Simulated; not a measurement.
{"formula": "Rh2MnGa", "space_group": "P4/mmm", "property": "orbital make-up of the electronic states", "method": {"name": "r²SCAN, with Löwdin's projections of the states", "program": "our DFT code", "known_error": "In our tests on 61 crystals, our DFT code and VASP agreed within 0.05 eV on a centre and 1 point on a share nine times in ten, but another choice of orbitals often changes a share by 10 to 60% of itself, and typically moves a centre by 0.1 eV, or by 0.3 for an early metal's d and 0.7 for a metal's p."}, "notes": ["Our DFT code projects the states on free atoms' orbitals, made orthogonal by Löwdin's method, and our own script averages over energy, so counts and shares are approximate.", "A shell's centre is the mean energy of the middle 80% of its filled states, over all its element's atoms, and its marks are the means around their 10% and 90% points. Its count includes its share of the bonds, so a formally empty shell has one too.", "Energies are from the Fermi level, and states are counted down to −12 eV, or −17 for Ga 4s and Ga 4p. A shell may have gaps between its marks, so its centre is a mean and needn't be a level. Weight in a distant band can pull a mark far out, and the centre too.", "Densities of states are of both spins, and are converged to about 5%, except beside narrow peaks and in dips. Those at the Fermi level are averaged over about 0.1 eV, so beside a steep edge they take in its tail.", "The rest of the states lies in shells that aren't named, such as most elements' outer s, or in no orbital, as between the atoms. Most metals' empty p shells aren't projected on, so their neighbours' counts and shares take in part of that weight.", "The remaining notes are on the crystal's structure and ground state.", "r²SCAN can give a metal moments that are too large, or that the real one lacks, and can choose the wrong order."], "caution": "The crystal's structure or ground state is in some doubt; see the notes after the results.", "values": {"filled_shells": {"Rh 4d": {"electrons_per_atom": 8.4, "centre_eV": -2.76, "lower_mark_eV": -4.9, "upper_mark_eV": -1.0}, "Mn 3d": {"electrons_per_atom": 5.5, "centre_eV": -2.89, "lower_mark_eV": -4.8, "upper_mark_eV": -1.0}, "Ga 4s": {"electrons_per_atom": 1.1, "centre_eV": -7.58, "lower_mark_eV": -9.2, "upper_mark_eV": -3.3}, "Ga 4p": {"electrons_per_atom": 2.2, "centre_eV": -4.02, "lower_mark_eV": -6.7, "upper_mark_eV": -1.4}}, "states_at_the_fermi_level_per_eV_per_atom": 0.38, "mean_states_per_eV_per_atom_in_ranges_from_the_fermi_level": {"−1.5 to 0 eV": 0.78, "−0.3 to 0 eV": 0.45, "0 to 0.3 eV": 0.36, "0 to 1.5 eV": 0.38}, "shares_at_the_fermi_level_percent": {"Rh 4d": 63, "Mn 3d": 20, "Ga 4p": 7, "Ga 4s": 2, "the rest": 8}, "states_at_the_fermi_level_per_eV_per_atom_of_its_element": {"Rh 4d": 0.48, "Mn 3d": 0.31, "Ga 4s": 0.036, "Ga 4p": 0.1}}, "structure": {"cell": {"a": 4.24, "c": 3.051}, "sites": [["Rh", "2e", 0, 0.5, 0.5], ["Mn", "1a", 0, 0, 0], ["Ga", "1c", 0.5, 0.5, 0]], "relaxed_in": "r²SCAN", "starting_structure": "a calculated one from the Open Quantum Materials Database"}, "ground_state": {"method": "r²SCAN", "program": "our DFT code", "energy_above_hull_meV_per_atom": 24, "magnetic_order": "antiferromagnetic", "kind_of_order_is_decided_in_this_method": false}, "notes_on_the_results": {"notes": ["Within 1.5 eV of the Fermi level the density of states, per eV and atom and averaged over about 0.1 eV, is highest (1.73) at the lower end of that range. Within 1.5 eV of the Fermi level it is lowest (0.24) at +0.40 eV.", "The remaining notes are on the crystal's structure and ground state.", "The crystal lies 24 meV per atom above another structure of this formula, one from the Materials Project in space group Fm-3m.", "The magnetic order is undecided, since the lowest states are too close to rank with confidence.", "In its magnetic order, a distortion strains the crystal by up to 0.3% and shifts atoms by up to 0.02 Å, which is averaged out in the structure that is given."]}, "run_times": {"this_property": ["Our DFT code, r²SCAN single point with density of states (16 atoms, 324 k-points, 1,344-point k-mesh for the density of states, spin-polarised): 4.4 min on 16 vCPUs (Intel Xeon)."]}}